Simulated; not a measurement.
{"material": "amorphous SiO₂/largely crystalline HfO₂ with an oxide layer of 75% Ce and 25% Ta", "family": "dipole layers between amorphous silica and largely crystalline hafnia", "design": {"dopant": "Ce", "codopant": "Ta", "share": 25}, "added_cations_1e14_per_cm2": {"Ce": 5.44, "Ta": 1.81}, "method": "Learned potentials made this structure. NEP89 quenched the two films, and PET-MAD relaxed them, and then, with every mass set to 25 u, melted the middle of the stack at 5000 K, held it at 3200 K for 4.5 ps, cooled it to 1400 K in 9 ps and then to 100 K, and relaxed it. r²SCAN at 500 eV (PAW, Γ point, dipole correction) then relaxed it for up to 12 steps, towards 0.12 eV/Å. Atoms tagged 0 stayed where the potentials put them, and those tagged 2 moved as one body. The undoped stacks' and crystalline oxides' values were calculated beforehand in the DFT code, with the same PAW files. A threshold shift is the vacuum step of a blank, which is the same stack with a layer of HfO₂, less this stack's.", "check_against_measurements": "This method missed its check: for six elements, differences between mean shifts were 0.32 V off, where 0.25 was allowed and predicting no change gives 0.44. That supports a large change's direction, and not its size. The other quantities are unchecked. No measured shift was compared for Ce.", "limits": "There is no silicon channel, gate metal or fixed charge, and the layer was put at the interface by hand. The potentials have no explicit long-range electrostatics. PET-MAD's energies favour large dipoles more than r²SCAN's do, so it probably exaggerates differences between layers. The slab's free faces can set its gap. The melt's height is fixed by an assumed volume for each oxide, which the added thickness mostly repeats.", "note": "This is one small glass. Its step scatters from glass to glass by 0.6 to 1.2 V, depending on the layer, so only the mean of many is a prediction. A state's shares are as the DFT code divides it among the atoms, and another division would give other shares.", "zero_of_the_shifts": "The blank only adds HfO₂ to HfO₂, which should shift nothing, yet its vacuum step lies 0.26 ± 0.05 V from that of the stack with no layer, for an unknown cause. So the zero of these shifts is unsure by about that much, and those from the blank were mostly more negative than the measured ones.", "threshold_shift_of_all_cells_V": {"mean": -0.373, "standard_error": 0.055, "cells": 120, "mean_from_the_stack_with_no_layer": -0.098}, "r2SCAN": {"vacuum_step_hafnia_less_silica_eV": -1.198, "slab_gap_eV": 1.21, "highest_filled_state_shares": {"O": 0.95, "Si": 0.0, "Hf": 0.05, "Ce": 0.0, "Ta": 0.0}, "lowest_empty_state_shares": {"O": 0.05, "Si": 0.0, "Hf": 0.0, "Ce": 0.95, "Ta": 0.0}, "threshold_shift_V": -0.395, "largest_force_left_eV_per_angstrom": 0.07, "dopants": {"Ce": {"effective_coordination_number": 5.39, "oxygen_bond_angstrom": 2.265, "share_of_its_oxygens_on_Si": 0.34, "share_of_its_oxygens_on_Hf": 0.62}, "Ta": {"effective_coordination_number": 4.97, "oxygen_bond_angstrom": 1.934, "share_of_its_oxygens_on_Si": 0.09, "share_of_its_oxygens_on_Hf": 0.55}}, "Si_O_Si_bridges": 41, "oxygens_on_one_Si": 14, "O_O_bonds": 0}, "structure_from_the_learned_potentials": {"cell_angstrom": [10.5, 10.5, 30.0], "elements": "O O O Si O O Si O O Si Si Si O O Si Si O Si O Si O Si Si Si O O Si O Si O O O Si Si O O Si O O Si O O Si O O O O O O O O O O Si O Si Si O O Si O O O O O O O O Si O O O O O O O Hf Hf Hf Hf Hf Hf O Hf O Hf O O O O Hf O Hf O O O Hf O O Hf O O O O O O Hf Hf O O O O Hf Hf O O O O O O O O O O Hf O O O O O Hf Hf Hf Hf O Hf O Hf O O O O O Hf O O Ce O O O Ta O O O O O O Ce O Ce O Ce Ta O Ce O O O Ce", "tags": "1001000010000011101111011111001000101000010000101111001100011000011101012112222121111112122211222211221111112121212121112122212122112222121212211111111111111111111111111", "positions_angstrom": [[0.776, 2.457, 14.068], [1.394, 6.51, 7.628], [8.62, 4.161, 5.371], [0.635, 6.34, 11.157], [8.257, 10.079, 8.91], [5.277, 7.773, 5.842], [3.845, 8.242, 6.41], [9.301, 0.424, 6.809], [4.995, 8.285, 10.458], [4.896, 7.31, 9.121], [1.675, 0.043, 8.996], [8.517, 4.153, 8.499], [9.757, 8.275, 7.542], [2.667, 0.768, 7.959], [8.534, 9.959, 10.529], [7.106, 2.193, 11.189], [3.919, 6.689, 12.203], [6.628, 7.547, 6.696], [4.375, 5.895, 9.74], [4.443, 8.89, 17.487], [4.078, 2.112, 10.143], [7.595, 7.586, 12.339], [4.367, 3.67, 6.413], [4.632, 8.14, 12.07], [10.056, 9.944, 11.037], [10.029, 5.276, 11.718], [8.503, 4.874, 11.38], [0.903, 7.48, 12.268], [2.022, 5.938, 6.246], [6.277, 7.185, 8.263], [7.891, 8.542, 11.087], [3.202, 4.806, 6.279], [3.911, 0.792, 6.949], [8.727, 9.536, 7.46], [6.555, 2.604, 9.701], [3.847, 7.892, 8.014], [10.416, 1.143, 14.445], [3.892, 2.138, 5.991], [4.679, 3.568, 8.003], [0.535, 7.675, 8.349], [0.061, 2.708, 6.54], [8.101, 3.354, 11.764], [7.195, 4.681, 6.041], [7.486, 8.92, 6.629], [1.434, 8.998, 8.592], [0.747, 5.16, 5.529], [0.716, 10.462, 18.343], [3.81, 9.864, 6.168], [0.099, 7.046, 9.785], [7.74, 0.725, 11.157], [6.076, 7.99, 12.936], [3.348, 1.754, 12.802], [7.202, 4.192, 7.579], [10.064, 4.243, 6.19], [7.526, 6.003, 12.013], [3.58, 5.528, 11.125], [5.148, 2.332, 8.931], [7.341, 6.294, 5.98], [0.371, 0.977, 8.795], [4.248, 2.519, 11.712], [2.221, 0.042, 10.501], [2.702, 7.331, 5.656], [9.688, 4.899, 7.642], [8.979, 2.593, 8.615], [5.714, 4.137, 5.563], [1.991, 5.505, 10.84], [4.04, 4.13, 11.764], [8.276, 5.004, 9.803], [9.943, 1.676, 7.664], [1.376, 6.642, 17.006], [5.21, 1.019, 7.945], [3.752, 9.28, 12.777], [9.922, 0.86, 24.629], [3.597, 9.924, 16.594], [4.845, 1.759, 19.968], [1.173, 3.254, 22.613], [2.926, 4.671, 23.095], [1.173, 2.008, 24.201], [8.179, 7.253, 24.204], [9.355, 3.294, 17.308], [6.425, 4.672, 23.094], [6.517, 0.824, 19.032], [9.871, 2.832, 19.173], [8.101, 8.54, 20.478], [5.262, 1.844, 17.585], [4.743, 8.62, 20.409], [4.852, 5.257, 19.121], [8.184, 8.502, 22.622], [8.018, 9.705, 18.843], [1.175, 5.781, 22.814], [9.926, 9.917, 23.107], [1.176, 8.503, 22.621], [9.445, 10.135, 17.447], [9.951, 4.404, 21.061], [9.929, 8.549, 24.584], [2.924, 8.551, 24.577], [8.174, 2.006, 24.199], [2.923, 3.303, 24.57], [8.927, 6.953, 19.522], [8.244, 3.472, 20.43], [9.924, 3.302, 24.575], [4.674, 0.533, 22.81], [9.781, 9.756, 20.986], [7.475, 3.887, 18.37], [6.361, 9.768, 20.943], [1.24, 5.277, 19.196], [6.21, 3.322, 16.625], [1.117, 10.007, 20.247], [4.676, 5.785, 22.806], [8.253, 9.671, 15.798], [6.422, 3.302, 24.565], [1.742, 1.55, 20.117], [2.922, 9.919, 23.103], [6.939, 8.389, 15.083], [2.929, 6.108, 24.623], [6.487, 4.387, 20.975], [8.177, 0.529, 22.815], [9.498, 5.349, 17.393], [3.033, 9.642, 20.904], [9.927, 8.171, 17.234], [2.924, 0.863, 24.626], [3.808, 7.801, 18.541], [1.172, 0.531, 22.816], [4.672, 3.259, 22.611], [6.424, 9.92, 23.103], [3.062, 3.399, 18.723], [6.426, 6.109, 24.622], [2.902, 1.984, 15.844], [8.18, 3.253, 22.613], [8.177, 5.782, 22.811], [7.629, 1.117, 15.199], [4.634, 3.664, 20.411], [4.673, 2.009, 24.195], [4.677, 7.255, 24.201], [9.925, 6.107, 24.627], [9.926, 4.668, 23.099], [5.616, 8.138, 16.664], [1.176, 7.254, 24.205], [2.882, 4.371, 21.065], [6.427, 8.551, 24.575], [0.43, 5.023, 14.816], [4.675, 8.507, 22.619], [6.422, 0.862, 24.623], [1.158, 3.5, 20.315], [7.631, 1.669, 20.36], [8.026, 3.227, 15.734], [4.13, 0.705, 14.554], [5.028, 9.855, 18.717], [5.597, 5.172, 16.698], [0.836, 10.348, 14.118], [0.214, 6.768, 18.605], [9.945, 1.218, 16.055], [3.108, 4.724, 15.711], [0.884, 3.36, 16.99], [7.815, 1.287, 17.4], [6.371, 7.444, 19.922], [6.113, 10.226, 14.626], [1.374, 9.59, 12.157], [1.041, 8.067, 19.6], [9.974, 6.673, 15.522], [5.82, 2.183, 14.999], [3.232, 5.531, 17.764], [1.677, 3.586, 15.364], [8.441, 7.817, 13.697], [6.952, 6.193, 18.086], [7.779, 6.827, 16.08], [5.792, 2.157, 12.139], [8.948, 1.117, 13.74], [3.137, 1.392, 18.168]]}, "structure_after_r2SCAN": {"cell_angstrom": [10.5, 10.5, 30.0], "elements": "O O O Si O O Si O O Si Si Si O O Si Si O Si O Si O Si Si Si O O Si O Si O O O Si Si O O Si O O Si O O Si O O O O O O O O O O Si O Si Si O O Si O O O O O O O O Si O O O O O O O Hf Hf Hf Hf Hf Hf O Hf O Hf O O O O Hf O Hf O O O Hf O O Hf O O O O O O Hf Hf O O O O Hf Hf O O O O O O O O O O Hf O O O O O Hf Hf Hf Hf O Hf O Hf O O O O O Hf O O Ce O O O Ta O O O O O O Ce O Ce O Ce Ta O Ce O O O Ce", "tags": "1001000010000011101111011111001000101000010000101111001100011000011101012112222121111112122211222211221111112121212121112122212122112222121212211111111111111111111111111", "positions_angstrom": [[0.668, 2.598, 13.926], [1.394, 6.51, 7.628], [8.62, 4.161, 5.371], [0.605, 6.36, 11.169], [8.257, 10.079, 8.91], [5.277, 7.773, 5.842], [3.845, 8.242, 6.41], [9.301, 0.424, 6.809], [4.963, 8.317, 10.44], [4.896, 7.31, 9.121], [1.675, 0.043, 8.996], [8.517, 4.153, 8.499], [9.757, 8.275, 7.542], [2.667, 0.768, 7.959], [8.5, 9.974, 10.52], [7.077, 2.204, 11.188], [3.88, 6.736, 12.2], [6.628, 7.547, 6.696], [4.366, 5.909, 9.75], [4.264, 9.096, 17.36], [4.056, 2.139, 10.124], [7.538, 7.628, 12.305], [4.367, 3.67, 6.413], [4.569, 8.195, 12.039], [10.018, 9.964, 11.04], [9.989, 5.294, 11.706], [8.461, 4.902, 11.371], [0.846, 7.501, 12.289], [2.022, 5.938, 6.246], [6.277, 7.185, 8.263], [7.853, 8.55, 11.042], [3.202, 4.806, 6.279], [3.911, 0.792, 6.949], [8.727, 9.536, 7.46], [6.549, 2.612, 9.698], [3.847, 7.892, 8.014], [10.28, 1.311, 14.337], [3.892, 2.138, 5.991], [4.679, 3.568, 8.003], [0.535, 7.675, 8.349], [0.061, 2.708, 6.54], [8.044, 3.389, 11.765], [7.195, 4.681, 6.041], [7.486, 8.92, 6.629], [1.434, 8.998, 8.592], [0.747, 5.16, 5.529], [0.526, 10.695, 18.224], [3.81, 9.864, 6.168], [0.094, 7.062, 9.79], [7.701, 0.731, 11.154], [6.023, 8.07, 12.897], [3.265, 1.83, 12.747], [7.202, 4.192, 7.579], [10.064, 4.243, 6.19], [7.488, 6.041, 12.016], [3.557, 5.562, 11.127], [5.148, 2.332, 8.931], [7.341, 6.294, 5.98], [0.371, 0.977, 8.795], [4.222, 2.562, 11.679], [2.208, 0.042, 10.505], [2.702, 7.331, 5.656], [9.688, 4.899, 7.642], [8.979, 2.593, 8.615], [5.714, 4.137, 5.563], [1.966, 5.528, 10.864], [4.043, 4.172, 11.762], [8.25, 5.018, 9.793], [9.943, 1.676, 7.664], [1.208, 6.874, 16.886], [5.21, 1.019, 7.945], [3.681, 9.326, 12.748], [9.697, 1.133, 24.474], [3.391, 10.081, 16.44], [4.65, 2.006, 19.827], [0.948, 3.526, 22.458], [2.7, 4.943, 22.94], [0.948, 2.28, 24.046], [7.953, 7.525, 24.049], [9.206, 3.529, 17.169], [6.2, 4.944, 22.939], [6.328, 1.044, 18.889], [9.676, 3.081, 19.032], [7.882, 8.793, 20.342], [5.079, 2.068, 17.441], [4.525, 8.869, 20.28], [4.676, 5.477, 18.944], [7.959, 8.774, 22.467], [7.798, 9.912, 18.675], [0.949, 6.054, 22.659], [9.7, 10.189, 22.952], [0.951, 8.775, 22.466], [9.263, 10.359, 17.321], [9.726, 4.684, 20.897], [9.704, 8.821, 24.429], [2.699, 8.823, 24.422], [7.949, 2.278, 24.044], [2.697, 3.576, 24.415], [8.711, 7.205, 19.374], [8.025, 3.723, 20.283], [9.698, 3.574, 24.42], [4.448, 0.805, 22.656], [9.548, 10.017, 20.83], [7.289, 4.146, 18.206], [6.144, 10.034, 20.775], [1.036, 5.527, 19.052], [6.044, 3.544, 16.489], [0.893, 10.259, 20.132], [4.451, 6.058, 22.651], [8.154, 9.884, 15.64], [6.197, 3.574, 24.41], [1.53, 1.814, 19.968], [2.697, 10.191, 22.948], [6.814, 8.595, 14.984], [2.704, 6.38, 24.468], [6.272, 4.639, 20.809], [7.951, 0.801, 22.66], [9.355, 5.578, 17.241], [2.826, 9.92, 20.732], [9.776, 8.406, 17.133], [2.699, 1.135, 24.471], [3.634, 7.996, 18.397], [0.947, 0.803, 22.661], [4.446, 3.531, 22.456], [6.198, 10.192, 22.948], [2.886, 3.64, 18.589], [6.201, 6.381, 24.467], [2.72, 2.172, 15.786], [7.955, 3.526, 22.458], [7.952, 6.054, 22.656], [7.484, 1.334, 15.07], [4.419, 3.914, 20.273], [4.447, 2.281, 24.04], [4.452, 7.527, 24.046], [9.7, 6.379, 24.472], [9.7, 4.941, 22.944], [5.472, 8.376, 16.559], [0.951, 7.526, 24.05], [2.668, 4.65, 20.902], [6.202, 8.823, 24.42], [0.252, 5.172, 14.705], [4.45, 8.78, 22.464], [6.196, 1.134, 24.468], [0.933, 3.767, 20.197], [7.456, 1.912, 20.176], [7.86, 3.444, 15.598], [4.003, 0.871, 14.53], [4.799, 10.1, 18.574], [5.429, 5.396, 16.536], [0.668, 10.483, 14.072], [-0.0, 7.028, 18.492], [9.783, 1.455, 15.939], [2.937, 4.915, 15.544], [0.739, 3.602, 16.87], [7.625, 1.504, 17.246], [6.153, 7.686, 19.813], [5.977, 10.415, 14.55], [1.319, 9.626, 12.157], [0.842, 8.312, 19.482], [9.818, 6.859, 15.4], [5.638, 2.381, 14.882], [2.995, 5.743, 17.609], [1.523, 3.751, 15.231], [8.374, 7.929, 13.654], [6.692, 6.43, 17.982], [7.628, 7.078, 16.032], [5.749, 2.154, 12.124], [8.818, 1.308, 13.626], [2.95, 1.622, 18.094]]}, "run_times": ["melt and quench of 2 cells with the learned potential PET-MAD, 64 runs (169 atoms): 2,068 to 5,326 s each on 4 vCPUs (AMD EPYC, Intel Xeon).", "r²SCAN relaxation, 127 runs (169 atoms): 461 to 5,617 s each on 16 vCPUs (AMD EPYC, Intel Xeon).", "HSE06 single point, 4 runs (169 atoms): 771 to 1,297 s each on 16 vCPUs (AMD EPYC, Intel Xeon)."]}